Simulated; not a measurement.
{"formula": "Y2Zn2Te", "space_group": "P-6m2", "property": "orbital make-up of the electronic states", "method": {"name": "r²SCAN, with Löwdin's projections of the states", "program": "our DFT code", "known_error": "In our tests on 61 crystals, our DFT code and VASP agreed within 0.05 eV on a centre and 1 point on a share nine times in ten, but another choice of orbitals often changes a share by 10 to 60% of itself, and typically moves a centre by 0.1 eV, or by 0.3 for an early metal's d and 0.7 for a metal's p."}, "notes": ["Our DFT code projects the states on free atoms' orbitals, made orthogonal by Löwdin's method, and our own script averages over energy, so counts and shares are approximate.", "A shell's centre is the mean energy of the middle 80% of its filled states, over all its element's atoms, and its marks are the means around their 10% and 90% points. Its count includes its share of the bonds, so a formally empty shell has one too.", "In our tests against measurement (in arXiv:1505.05245 and arXiv:2007.11150), r²SCAN put the d states of Zn and Cd 1.6 to 3.2 eV too high.", "Energies are from the Fermi level, and states are counted down to −17 eV. A shell may have gaps between its marks, so its centre is a mean and needn't be a level. Weight in a distant band can pull a mark far out, and the centre too.", "Densities of states are of both spins, and are converged to about 5%, except beside narrow peaks and in dips. Those at the Fermi level are averaged over about 0.1 eV, so beside a steep edge they take in its tail.", "The rest of the states lies in shells that aren't named, such as most elements' outer s, or in no orbital, as between the atoms. Most metals' empty p shells aren't projected on, so their neighbours' counts and shares take in part of that weight.", "The d shell of Y is wide enough to take in part of the neighbours' states, so its weight in the filled states and at the Fermi level can be too high.", "These states are calculated without spin–orbit coupling, which would split Te 5p."], "structure": {"cell": {"a": 4.256, "c": 7.772}, "sites": [["Y", "2g", 0, 0, 0.241], ["Zn", "1c", "1/3", "2/3", 0], ["Zn", "1e", "2/3", "1/3", 0], ["Te", "1d", "1/3", "2/3", 0.5]], "relaxed_in": "r²SCAN", "starting_structure": "a calculated one from the Open Quantum Materials Database"}, "values": {"filled_shells": {"Y 4d": {"electrons_per_atom": 2.3, "centre_eV": -2.25, "lower_mark_eV": null, "upper_mark_eV": -0.3}, "Zn 3d": {"electrons_per_atom": 9.9, "centre_eV": -7.31, "lower_mark_eV": -7.8, "upper_mark_eV": -6.8}, "Te 5s": {"electrons_per_atom": 1.7, "centre_eV": -12.08, "lower_mark_eV": -12.4, "upper_mark_eV": -11.0}, "Te 5p": {"electrons_per_atom": 4.6, "centre_eV": -3.7, "lower_mark_eV": -4.8, "upper_mark_eV": -2.5}}, "states_at_the_fermi_level_per_eV_per_atom": 0.58, "mean_states_per_eV_per_atom_in_ranges_from_the_fermi_level": {"−1.5 to 0 eV": 0.51, "−0.3 to 0 eV": 0.43, "0 to 0.3 eV": 0.62, "0 to 1.5 eV": 0.54}, "shares_at_the_fermi_level_percent": {"Y 4d": 70, "Te 5p": 2, "Zn 3d": 1, "the rest": 27}, "states_at_the_fermi_level_per_eV_per_atom_of_its_element": {"Y 4d": 1.01, "Zn 3d": 0.015, "Te 5s": 0.009, "Te 5p": 0.05}}, "ground_state": {"method": "r²SCAN", "program": "our DFT code", "energy_above_hull_meV_per_atom": 0, "magnetic_order": "none"}, "notes_on_the_results": {"notes": ["Part of Y 4d lies far down, among the s bands, which pull its lower mark down to −6.5 eV, so that isn't given as a value.", "Within 1.5 eV of the Fermi level the density of states, per eV and atom and averaged over about 0.1 eV, is highest (0.77) at −0.55 eV. It stays above half of that from −1.18 to −0.23 eV. Within 1.5 eV of the Fermi level it is lowest (0.22) at +1.30 eV."]}, "run_times": {"this_property": ["Our DFT code, r²SCAN single point with density of states (5 atoms, 500 k-points, 2,916-point k-mesh for the density of states): 32 s on 4 vCPUs (AMD EPYC)."]}}